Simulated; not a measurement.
{"formula": "Sc2Fe3Al", "space_group": "P6_3/mmc", "property": "surface energy and work function", "of": {"face": "(1 0 -1 0)", "termination": "Sc2Fe, with 2 Fe at 0.73 Å beneath it as cut"}, "method": {"name": "r²SCAN on a slab", "program": "dft", "known_error": "In our r²SCAN tests on four faces of Fe and Ni, work functions were 0.25 to 1.0 eV too low, and Fe's mean surface energy matched measurement; other magnets' are untested."}, "notes": ["The slab was started in the crystal's magnetic order, and no other was tried at the face.", "The surface stress is rough: in our test on one face of a metal, it went from 0.8 to 1.9 N/m with the mesh and the thickness.", "The moments are sizes, for each element's outermost atoms, however deep those lie. Each is within a sphere whose radius is about 0.4 of its atom's shortest bond, so a change in that bond at the face changes the value by that alone.", "The cut breaks 28.9 Sc–Fe (2.93 to 2.96 Å), 9.6 Fe–Fe (2.44 Å), 9.6 Sc–Al (2.99 Å) and 9.6 Sc–Sc (3.12 Å) bonds per nm², for the two new faces together.", "The slab is bare and stoichiometric. A learned potential (PET-OMat) chose its cut and starting positions, from which r²SCAN relaxed it. A reconstruction may have been missed, and no other thickness was tried.", "The remaining notes are on the crystal's structure and ground state.", "r²SCAN puts the magnetic metals Cr, Fe and Co too low in energy beside many of their compounds, so one that has been made can seem unstable, most of all where that element is among its competing phases.", "r²SCAN can give a metal moments that are too large, or that the real one lacks, and can choose the wrong order."], "structure": {"cell": {"a": 5.09, "c": 8.172}, "sites": [["Sc", "4f", "1/3", "2/3", 0.0647], ["Fe", "6h", 0.8267, 0.6534, 0.25], ["Al", "2a", 0, 0, 0]], "relaxed_in": "r²SCAN", "starting_structure": "a calculated one from the Alexandria database", "slab": {"atoms": 36, "thickness_A": 13.2, "surface_cell": {"a": 5.09, "b": 8.17, "gamma": 90.0}}}, "values": {"surface_energy_J_per_m2": 1.87, "work_function_eV": 3.61, "tensile_surface_stress_averaged_over_directions_N_per_m": 0.1, "outer_atoms_move_out_from_slab_middle_A": {"Sc": -0.02, "Fe": -0.18}, "moment_within_spheres_of_topmost_atoms_μB": {"Fe": 2.77}, "their_moment_within_spheres_in_the_crystal_μB": {"Fe": 2.42}}, "ground_state": {"method": "r²SCAN", "program": "dft", "energy_above_hull_meV_per_atom": 10, "magnetic_order": "antiferromagnetic"}, "run_times": {"this_property": ["The learned potential PET-OMat, first guess at the structure, which DFT may not use (12 atoms): 11 s on 4 vCPUs (Intel Xeon).", "The learned potential PET-OMat, screening and relaxations of candidate slabs, 3 runs (at most 96 atoms): from 54 s (1 face) to 4.6 min (12 faces) on 16 vCPUs, summing to 7.1 min.", "r²SCAN relaxation in a fixed cell, 4 runs (spin-polarised, cell with vacuum): from 1.9 min (36 atoms, 40 k-points, 5 steps) to 5.2 min (48 atoms, 40 k-points, 6 steps) on 16 vCPUs, summing to 16 min.", "r²SCAN relaxation in a fixed cell (24 atoms, 64 k-points, spin-polarised, cell with vacuum, 5 steps): 2.8 min on 4 vCPUs (Intel Xeon Platinum 8488C).", "r²SCAN single point, 3 runs (spin-polarised): from 1.7 min (36 atoms, 77 k-points, cell with vacuum) to 3.1 min (36 atoms, 66 k-points, cell with vacuum) on 16 vCPUs (AMD EPYC), summing to 6.6 min.", "r²SCAN single point, 4 runs (spin-polarised): from 77 s (12 atoms, 968 k-points) to 13 min (24 atoms, 616 k-points) on 4 vCPUs, summing to 23 min.", "r²SCAN single point, 3 runs (spin-polarised): from 9 s (48 atoms, 77 k-points, cell with vacuum) to 20 s (72 atoms, 36 k-points, cell with vacuum) on one H100 GPU, summing to 43 s.", "Together these used 9.6 vCPU-hours and 43 s of an H100.", "These runs were for 5 cuts of its faces together."]}}